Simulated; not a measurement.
{"formula": "ErBiW2O9", "space_group": "Pnma", "property": "the gap and the moments in a hybrid functional", "method": {"name": "a hybrid functional, starting from the crystal as relaxed in r²SCAN", "program": "dft", "settings": {"hybrid": "B3LYP"}, "run_in": "B3LYP", "as_run": ["The DFT code calculated the crystal as relaxed in r²SCAN, with no atom moved, in B3LYP, which has 20% exact exchange at every range, with parameters fitted to molecules."], "in_general": "Bands and any moments are made self-consistent in the hybrid from the ground state's magnetic order, with atoms held and without spin–orbit coupling. The less a crystal screens, the more exact exchange it needs. In our tests against 125 nonmagnetic solids' measured gaps, HSE06 was mostly nearer where PBE0 gave under 5 eV, which averaged 0.5 too wide. PBE0 was nearer above. Beyond 6.5 eV both fell short. The DFT code gives the levels and the moments, and our own scripts find the band edges among them.", "caveats": ["The 4f electrons of Er are held in the core, so these bands lack their levels, some of which may really lie inside a gap.", "Spin–orbit coupling, which is left out, may narrow this gap. In our tests on 266 insulators with bismuth, pooled over methods from PBE and r²SCAN to hybrids and G₀W₀, it took 0.45 eV off the gap in the median, and up to 1.7.", "Our PAW files hold the 4f electrons of Er in the core, as those of a trivalent ion, so its 4f moments and levels are left out unless a method treats that shell by name."]}, "notes": ["The DFT code calculated the crystal as relaxed in r²SCAN, with no atom moved, in B3LYP, which has 20% exact exchange at every range, with parameters fitted to molecules.", "The 4f electrons of Er are held in the core, so these bands lack their levels, some of which may really lie inside a gap."], "structure": {"cell": {"a": 31.866, "b": 5.627, "c": 3.935}, "sites": [["Er", "4c", 0.1678, 0.25, 0.2371], ["Bi", "4c", 0.0277, 0.25, 0.7872], ["W", "4c", 0.2937, 0.25, 0.2957], ["W", "4c", 0.4199, 0.25, 0.7906], ["O", "4c", 0.2387, 0.25, 0.229], ["O", "4c", 0.2975, 0.25, 0.7482], ["O", "4c", 0.426, 0.25, 0.2453], ["O", "8d", 0.0292, 0.5213, 0.2383], ["O", "8d", 0.1141, 0.5012, 0.2366], ["O", "8d", 0.1788, 0.0283, 0.7326]], "relaxed_in": "r²SCAN", "starting_structure": "a calculated one from the Materials Project"}, "values": {"band_gap_by_B3LYP_in_eV": 4.56}, "notes_on_the_results": {"notes": ["Band gap (B3LYP): 4.56 eV, indirect, from a point near k = (0, 0.4, 0.5) to Γ. The least direct gap is 4.73 eV, at a point near k = (0, 0.23, 0). Spin–orbit coupling, which is left out, may narrow this gap. In our tests on 266 insulators with bismuth, pooled over methods from PBE and r²SCAN to hybrids and G₀W₀, it took 0.45 eV off the gap in the median, and up to 1.7. r²SCAN's own gap is 3.27 eV, and its least direct gap is 3.50 eV. Here k is in the reciprocal axes of the conventional cell."]}, "run_times": {"this_calculation": ["B3LYP single point with band energies (52 atoms, 18 k-points, bands at 10 k-points): 12 min on 32 vCPUs (AMD EPYC)."]}}